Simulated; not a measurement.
{"formula": "Bi3In5S12", "space_group": "C2/m", "property": "refractive index and optical absorption", "method": {"name": "r²SCAN by independent particles, moved to HSE06's gap, without excitons, local fields, phonons or spin–orbit coupling", "program": "dft", "known_error": "In our tests on 54 crystals with direct gaps over 1.2 eV, it missed the refractive index measured below the gap by 3% on average, while Abbe numbers were about a quarter too high, and absorption near the edge was often only half the measured."}, "notes": ["If p, d or f levels of Bi form a band edge, spin–orbit coupling mixes them, which can brighten a weak or forbidden transition, though not one that parity forbids, and can shrink the spread between polarisations.", "The onsets share the error of HSE06's gap. In our tests on 150 semiconductors to which it gave 1 to 4 eV, HSE06 missed the measured gap by 0.3 eV on average, and was up to about 1 eV too narrow in ionic ones.", "Coordinates of k are in the reciprocal axes of the conventional cell.", "The remaining notes are on the crystal's structure and ground state.", "With spin–orbit coupling a gap in r²SCAN is usually too narrow, so it needn't be nearer the real one than the gap without."], "caution": "Some of these results are doubtful; see the notes after them.", "structure": {"cell": {"a": 33.419, "b": 3.892, "c": 14.47, "beta": 90.38}, "sites": [["Bi", "4i", 0.1345, 0, 0.4852], ["Bi", "4i", 0.3228, 0, 0.7699], ["Bi", "4i", 0.447, 0, 0.2904], ["In", "2a", 0, 0, 0], ["In", "2c", 0, 0, 0.5], ["In", "4i", 0.0698, 0, 0.2199], ["In", "4i", 0.2179, 0, 0.916], ["In", "4i", 0.3265, 0, 0.28], ["In", "4i", 0.4021, 0, 0.0059], ["S", "4i", 0.0057, 0, 0.3187], ["S", "4i", 0.0621, 0, 0.9015], ["S", "4i", 0.1144, 0, 0.6816], ["S", "4i", 0.1251, 0, 0.1029], ["S", "4i", 0.1931, 0, 0.3481], ["S", "4i", 0.2216, 0, 0.7372], ["S", "4i", 0.2277, 0, 0.0902], ["S", "4i", 0.3184, 0, 0.4591], ["S", "4i", 0.3376, 0, 0.1015], ["S", "4i", 0.397, 0, 0.6897], ["S", "4i", 0.4473, 0, 0.473], ["S", "4i", 0.4661, 0, 0.8946]], "relaxed_in": "r²SCAN", "starting_structure": "a calculated one from the Materials Project"}, "values": {"refractive_index_at_long_wavelengths": 2.94, "electronic_permittivity": 8.66, "refractive_index_at_589_nm": 3.31, "refractive_index_at_589_nm_by_polarisation": {"at 37° from c": 3.25, "along b": 3.32, "at 37° from a": 3.37}, "birefringence_at_long_wavelengths": 0.072, "birefringence_at_589_nm": 0.115, "abbe_number": null, "onset_of_direct_absorption_at_1_per_μm_eV": 2.4, "onset_above_band_gap_eV": 0.31, "onset_of_direct_absorption_at_10_per_μm_eV": 2.84, "direct_absorption_at_589_nm_per_μm": 0, "efficiency_of_an_ideal_solar_cell_0.5_μm_thick_by_direct_absorption_percent": 14.0}, "ground_state": {"method": "r²SCAN", "program": "dft", "energy_above_hull_meV_per_atom": 10, "magnetic_order": "none"}, "notes_on_the_results": {"notes": ["Every transition is moved up by 0.43 eV, which makes the least direct gap 2.16 eV, as in HSE06. The band gap in HSE06 is 2.09 eV, and without phonons nothing is absorbed between the two.", "The transition across r²SCAN's least direct gap, at a point near k = (0.33, 0, −0.33), is weak: its Kane energy 2|p|²/m is 0.14 eV, as a mean over polarisations. The first transition at that point whose mean Kane energy is 1 eV or more lies 0.66 eV higher.", "Some polarisation reaches 1 per μm at 2.22 eV, and at 2.50 eV all of them do, a spread of 0.28 eV.", "Up to 9 eV, the mean ε₂, smoothed, has a peak of 15 at 4.6 eV.", "The mean index rises by 0.4245 from 656 to 486 nm, for an Abbe number of 5.5, which doesn't count, since the crystal absorbs at or near those wavelengths.", "Sunlight (AM1.5G) offers 12.7 mA/cm² above the band gap of 2.09 eV, of which a film 500 nm thick on a mirror, with no reflection at its front, absorbs 8.6. With only the radiative loss of a perfect absorber with that gap, a film's efficiency would be 14.0%.", "Spin–orbit coupling, which is left out, narrows the band gap by 0.13 eV, and may move the onsets by as much. The absorption at 589 nm could then be much stronger.", "The remaining notes are on the crystal's structure and ground state.", "The ground state's band edges weren't searched for again with spin–orbit coupling, so its gap with that may be too wide.", "Spin–orbit coupling narrows the gap in r²SCAN little, if at all. In our tests on such compounds of Pb, Bi or Po, that gap was typically 20 to 30% narrower than HSE06's, which may itself be too wide."]}, "run_times": {"this_property": ["HSE06 single point with band energies (40 atoms, 10 k-points, bands at 4 k-points): 4.2 min on 32 vCPUs (AMD EPYC).", "r²SCAN single point with independent-particle optics, 2 runs (40 atoms, 40 k-points): 61 s (1 k-point for the optics, 67 empty bands) and 24 min (173 empty bands) on 16 vCPUs (Intel Xeon).", "Together these used 9.0 vCPU-hours."]}}